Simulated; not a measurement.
{"formula": "BaWO4", "space_group": "I4_1/a", "property": "point defect", "of": {"defect": "interstitial Ba"}, "method": {"name": "r²SCAN supercell at one k-point, searched from several starting structures in PBEsol, corrected for its size, and set against HSE06's band edges", "program": "VASP 6.6.1, with our DFT code for the band edges and the permittivity, and pydefect 0.10.1 for the correction", "known_error": "This sort of defect wasn't checked systematically, but donors' levels deeper than 0.1 eV were 0.4 eV from measured ones on average, and anion vacancies' 0.6 eV; formation energies were 0.5 eV off for Schottky and Frenkel pairs, nearly all in halides, and a like calculation of neutral oxygen vacancies was 0.8 eV off."}, "notes": ["Charges from +2 to −4 were calculated, in a supercell of 60 atoms whose images lie 10.9 Å apart. There, at one mean-value k-point, away from Γ, VASP relaxed 15 defect structures with PBEsol, and then, with r²SCAN, the best at each charge that the defect held. A relaxation stops, often at its first step in the second functional, once it is predicted to gain under 4 meV more in the first or 8 meV in the second, and that gain is counted. One that runs out of steps may have up to 50 meV left. The size correction (after Kumagai and Oba) uses a static permittivity of 7.6 to 9.2 by axis.", "The band edges are HSE06's, by our DFT code, 6.3 eV apart. Aligned by the mean electrostatic potential, HSE06's valence-band top lies 0.71 eV below r²SCAN's, and its conduction-band bottom 0.42 eV above r²SCAN's, whose gap is 5.19 eV with the supercell's settings. These values leave out spin–orbit coupling, which narrows the ground state's gap by 0.05 eV. Unless it is said below, a deep level stays put while those edges move, so its depth changes by that edge's shift.", "Only its likeliest places were calculated, so a lower one may have been missed. Only the nearest neighbours are listed, so longer bonds may be left out.", "The remaining notes are on the crystal's structure and ground state.", "In a wide-gap oxide of Ti, V, Nb, Ta, Mo or W, the gap in r²SCAN is typically 0 to 15% below the measured edge of absorption, by our tests."], "caution": "Some of these results are doubtful; see the notes after them.", "structure": {"origin_choice": 2, "cell": {"a": 5.644, "c": 12.683}, "sites": [["Ba", "4a", 0, 0.25, 0.125], ["W", "4b", 0, 0.25, 0.625], ["O", "16f", 0.125, 0.0197, 0.7036]], "relaxed_in": "r²SCAN", "starting_structure": "a calculated one from the Materials Project"}, "values": {"stable_charges": null, "transition_levels": null}, "ground_state": {"method": "r²SCAN", "program": "our DFT code", "energy_above_hull_meV_per_atom": 0, "magnetic_order": "none"}, "notes_on_the_results": {"notes": ["The defect's levels aren't settled, since at a charge of +2 and −3 the whole cell rearranged. Started from the same rearrangement, the perfect supercell gains nothing that matters in PBEsol, so the rearrangement is the defect's own, and reaches too far for this cell.", "The study goes on without counting those runs of the defect, so none of the numbers below is settled. As the Fermi level rises through the gap, the defect's charge goes from +2 to +1, then 0, then −1, then −2. (+2/+1) lies 4.29 eV above the valence-band top and 2.03 eV below the conduction-band bottom. (+1/0) lies 4.64 eV above the valence-band top and 1.68 eV below the conduction-band bottom. (0/−1) lies 5.35 eV above the valence-band top and 0.97 eV below the conduction-band bottom. (−1/−2) lies 5.69 eV above the valence-band top and 0.63 eV below the conduction-band bottom.", "At a charge of +2, it has 6 O at 2.47 to 2.71 Å. At a charge of +1, with one unpaired electron and 71% of the atoms' spin on one W, it has 6 O at 2.54 to 2.67 Å and 1 W at 3.10 Å. At a charge of 0, it has 6 O at 2.60 to 2.72 Å and 1 W at 2.94 Å, and 4 O atoms have moved 0.8 Å off their sites. At a charge of −1, with one unpaired electron and 75% of the atoms' spin on one W, it has 6 O at 2.54 to 2.79 Å and 1 W at 2.97 Å, and 4 O atoms have moved 0.8 to 0.9 Å off their sites. At a charge of −2, it has 6 O at 2.60 to 2.90 Å and 2 W at 2.96 to 3.00 Å, and 6 O atoms have moved 0.7 to 0.9 Å off their sites.", "Formation energy, not settled: 3.13 eV with the Fermi level in mid-gap (−3.19 eV at the valence-band top and 4.14 eV at the conduction-band bottom), under the conditions of growth that favour the defect most, with a chemical potential, counted from the element at 0 K, of −2.72 eV for Ba, in equilibrium with elemental W and solid Ba₃W₂O₉ from the Materials Project. Under the conditions that favour it least, it costs 4.18 eV more. Where the energy is below zero, the defect would form until it had moved the Fermi level.", "At a charge of +1 the defect can capture a hole from the valence-band top, which frees 4.29 eV. Its luminescence isn't settled, since its levels aren't, so these numbers are only for information. The atoms then rearrange, by 53.1 amu^½ Å in mass-weighted distance, and give 1.61 eV to phonons, so the emission peaks at 2.68 eV. Of that relaxation, 0.38 eV is the correction for the cell's size, mostly for the ions' polarisation beyond it. The motion and its forces are only those within the cell. An atom moves by 1.5 Å or more, so that distance is too long if a like site lies nearer. By the forces that set off that motion, the phonons' mean energy is 55 meV, and so the Huang–Rhys factor is 29. That makes the band 0.70 eV wide at half its height in the cold, and 0.79 eV at 300 K. The two states' parabolas cross 1.1 eV up, which is the classical barrier to capture without light. Any error in HSE06's gap passes into these energies.", "At a charge of +2 and −3 at least one starting structure didn't settle, or rearranged the whole cell, and is left out. At a charge of −1 or −2 the defect has more electrons than its kind usually holds. The extra electrons may be trapped on the host's atoms beside it, and no run shows whether they would be lower if trapped far away.", "These further numbers aren't settled. States at a charge of +2 and −3 aren't counted, since the whole cell rearranged. If they are counted, then by r²SCAN's own states, at +2, +1, 0, −1, −2, −3 and −4, (+2/0) lies 1.61 eV below the conduction-band bottom, and (−1/−3) lies 0.73 eV below the conduction-band bottom. The formation energy in mid-gap is then 2.63 eV, under the conditions of growth that favour the defect most.", "The remaining notes are on the crystal's structure and ground state.", "The crystal's relaxation began in space group C2/c with 12 atoms in the primitive cell, and ended within 0.03 Å of the higher symmetry of space group I4_1/a."]}, "run_times": {"this_property": ["Our DFT code, r²SCAN single point, 2 runs (12 atoms): 8 s (45 k-points) and 17 s (180 k-points) on 4 vCPUs (AMD EPYC).", "Our DFT code, HSE06 single point with band energies (12 atoms, 32 k-points, bands at 6 k-points): 72 s on 16 vCPUs (AMD EPYC).", "Our DFT code, r²SCAN single point with band energies (12 atoms, 112 k-points, bands at 4 k-points): 10 s on 4 vCPUs (AMD EPYC).", "Our DFT code, r²SCAN DFPT Γ-point phonons, permittivity and Born charges with their ground state (12 atoms, 45 k-points, further k-points of its own for the field's response): 12 s on 16 vCPUs (AMD EPYC).", "pydefect, finite-size charge corrections, 23 runs: 2 to 3 s each on 4 vCPUs (AMD EPYC), summing to 50 s.", "Its runs, timed or not, include those on the perfect crystal, and any on an element, but not those behind its hull of competing phases."]}}